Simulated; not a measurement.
{"step": "SiHCl3* → SiHCl2* + Cl*", "covered_by": "Ir*, 30 in the cell, or 19.1 a nm²", "face": "IrSi(011)", "about": "Part of a network of reactions for the thermal atomic layer deposition of IrSi on itself. The slab was cut from the crystal at rev-vdW-DF2's lattice (a = 5.556, b = 3.295, c = 6.265 Å), and is 7.4 Å thick, with its lowest 50% of atoms held and Si outermost. In rev-vdW-DF2 it had the lowest surface energy, by only 1 to 3%, of 38 endings of 9 low-index faces that aren't polar, each in its smallest cell, at chemical potentials midway between those of the film's equilibria with its two neighbouring solids. In rev-vdW-DF2's tests of this slab with Cl, CO and an adatom, a finer k-mesh than the energies' moved an energy of adsorption by up to 0.03 eV (1.6%), and more held layers by 0.07 eV (4.1%), where the percentages are of those energies' mean size.", "method": "Plane-wave PAW DFT in our DFT code. rev-vdW-DF2 made the structures and vibrations, from starts that learned potentials proposed, and r²SCAN+rVV10, optB88-vdW and RPBE are single points on those structures. optB88-vdW is close kin to rev-vdW-DF2, so their agreement shows little. RPBE has no dispersion, so it binds large fragments too weakly, to the slab and to each other. A star marks what is adsorbed. Energies are electronic, with no zero-point energy unless they say so. PET-MAD ran with D3 dispersion. The slab is Ir48Si48, with its lowest 48 atoms held, in a cell of 1.57 nm² by 27.5 Å, with a dipole correction. Its k-mesh is 2×2 shifted for structures and 2×2 shifted for energies, which are extrapolated from a Gaussian smearing of 0.2 eV. Each energy had a search for lower electronic states. rev-vdW-DF2's also tested for a magnet, and the other methods have spin only where it found one. In a bond or a structure the slab's atoms are marked (s) and the layer's (l), and z is from the slab's highest atom under the layer alone. Atoms count as bonded within 1.22 times the sum of their covalent radii plus 0.1 Å, and hollows of different stacking aren't told apart. Wavenumbers are with the slab held still, so by the reduced mass the stretch of a bond to one of its atoms is too low, by up to about half where that atom is much the lighter. The layer is held still too, so the stretch of a heavy atom's bond to one of its light atoms can be several times too low. The layer serves as the surface. Its atoms stay near their places in the lowest arrangement found in which all touch the slab, and none of the slab's moves by over about 1.8 Å. Each energy is taken against that layer alone. Whatever the equation names is added to the whole layer. Whether such a layer would form, or last at a process's temperature, isn't tested here. Each reactant and product is at its lowest found, in a cell of its own with the whole layer. But SiHCl3* was sought by landing the free molecule, so a lower form may lie behind a barrier. A path may pass through such a form, and the values still count from the given one.", "the_layer_alone_in_rev-vdW-DF2": {"copies_by_their_bonds": {"Ir to 1 Si": 10, "Ir to 1 Ir and 2 Si": 6, "no bond to the slab": 4, "Ir to 1 Ir": 2, "Ir to 1 Ir and 1 Si": 2, "Ir to 2 Ir and 1 Si": 2, "Ir to 4 Ir and 2 Si": 2, "Ir to 4 Ir and 3 Si": 2}, "contacts_of_bonding_length_between_copies": {"Ir–Ir": 92}}, "search": "The learned potential PET-MAD began 36 scans and 80 guesses with the bonds half made, and refined the lowest. DFT tried 3 of its lowest paths, and a lower one may exist. Moves between sites are taken to be faster than the step.", "known_errors": ["Against 15 barriers of small molecules on Ru, Rh, Ir and NiAl, derived from measurements (three are those of functionals that match molecular beams, one of them RPBE), the mean absolute error was 0.41 eV (46% of the mean size) in rev-vdW-DF2, 0.50 (55%) in r²SCAN+rVV10, 0.35 (39%) in optB88-vdW and 0.16 (18%) in RPBE. On average rev-vdW-DF2 put the 7 from the gas 0.56 eV (77%) too low, the 5 splittings on the surface 0.29 eV (31%) too low and the 3 recombinations 0.28 eV (22%) too high. In rev-vdW-DF2, 29 differences between them of over 0.2 eV (0.87 on average) were 58% off, and 86% had the right sign. So rev-vdW-DF2 missed our pass mark (0.2 eV and 25%, with differences under 50% off and 85% right in sign). RPBE met it. Trends between faces are barely tested. No measured case had a halogen, a precursor or a large ligand, or was on Mo or a silicide.", "That check is of clean faces. Among spectators only two values were checked, water's binding among O on Ru and CO's barrier to burning among O on Rh (with 0.44 of a layer, against the measured 0.5), and the mean absolute error was 0.18 eV (20% of the mean size) in rev-vdW-DF2, 0.33 (37%) in r²SCAN+rVV10, 0.18 (21%) in optB88-vdW and 0.27 (30%) in RPBE. These are too few for a pass.", "A lower arrangement may exist. A fragment that is no step's reactant has seldom had such a start.", "Of 161 random states and tops on covered faces, a search twice as long from another seed found one lower by over 0.1 eV for 29 (18%), by 1.12 eV at most, and only a higher one for 25. It found one for 1 of the 2 that had none.", "In 14 random cases with no spin in the narrower cells, VASP's r²SCAN+rVV10 gave the saddles' heights over their two ends within 0.008 eV of this program's on average (1.0% of their mean size), and 0.04 eV at worst."], "outcome": "The top is a saddle that was converged on DFT's forces, with a negative curvature along its mode. DFT relaxations from its two sides gave the structures before and after it. Those could stop at 0.05 eV/Å, so either may be a shelf and no true minimum. The saddle's mode hardly changes the reacting Cl–Si distance, so it's mainly another motion, such as a turn, a slide or an approach to the slab.", "top_above_the_reactants_eV": {"covered": {"rev-vdW-DF2": 0.22, "r²SCAN+rVV10": 0.15, "optB88-vdW": 0.27, "RPBE": 0.54, "range": "0.39 eV, 132% of their mean size (0.12 eV without RPBE)"}}, "top_above_the_free_molecule_eV": {"covered": {"rev-vdW-DF2": -0.5, "r²SCAN+rVV10": -0.72, "optB88-vdW": -0.46, "RPBE": 0.72, "range": "1.44 eV, 240% of their mean size (0.26 eV without RPBE)", "signs": "differ, but only by RPBE's"}}, "top_above_the_products_eV": {"covered": {"rev-vdW-DF2": 1.77, "r²SCAN+rVV10": 1.74, "optB88-vdW": 1.89, "RPBE": 1.72, "range": "0.17 eV, 10% of their mean size (0.15 eV without RPBE)"}}, "reaction_energy_eV": {"covered": {"rev-vdW-DF2": -1.55, "r²SCAN+rVV10": -1.59, "optB88-vdW": -1.62, "RPBE": -1.19, "range": "0.43 eV, 29% of their mean size (0.07 eV without RPBE)", "signs": "agree"}}, "rates": {"about": "By transition-state theory, at kT/h over the highest in free energy of the top and the two sides, with no tunnelling, diffusion or count of equivalent paths. Where two fragments meet, a constant is per site, and is to be multiplied by both coverages. The adsorbate's atoms vibrate harmonically on a rigid slab, with imaginary modes and those under 50 cm⁻¹ raised to that, which understates the entropy of what is loosely bound. They leave out the layer's own vibrations and the entropy of its arrangements.", "°C": [200, 300, 400], "forward": {"rev-vdW-DF2_zero_point_change_to_the_top_eV": 0.0, "rev-vdW-DF2_prefactor_over_the_top_at_300_°C_per_s": "1.2e+12", "log10_rate_constant_per_s": {"rev-vdW-DF2": [9.8, 10.2, 10.5], "r²SCAN+rVV10": [10.5, 10.8, 11.0], "optB88-vdW": [9.2, 9.7, 10.0], "RPBE": [6.4, 7.4, 8.1], "range": [4.1, 3.4, 2.9], "range_without_RPBE": [1.3, 1.1, 1.0]}}, "backward": {"rev-vdW-DF2_zero_point_change_to_the_top_eV": 0.01, "rev-vdW-DF2_prefactor_over_the_top_at_300_°C_per_s": "4.4e+12", "log10_rate_constant_per_s": {"rev-vdW-DF2": [-6.3, -3.0, -0.7], "r²SCAN+rVV10": [-5.9, -2.7, -0.4], "optB88-vdW": [-7.6, -4.1, -1.6], "RPBE": [-5.8, -2.6, -0.3], "range": [1.8, 1.5, 1.3], "range_without_RPBE": [1.7, 1.4, 1.2]}}, "from_the_gas": {"about": "Of an ideal gas that is trapped at every collision, and then either leaves or takes this step, on 15 sites a nm².", "collisions_per_site_and_s_at_10_Pa": [6900.0, 6300.0, 5800.0], "log10_chance_per_collision": {"rev-vdW-DF2": [-0.1, -0.4, -0.7], "r²SCAN+rVV10": [0.0, 0.0, 0.0], "optB88-vdW": [-0.2, -0.6, -0.9], "RPBE": [-12.4, -10.9, -9.8], "range": [12.4, 10.9, 9.8], "range_without_RPBE": [0.2, 0.6, 0.9]}}}, "in_rev-vdW-DF2": {"apart": {"SiHCl3*": "Cl to 1 Ir", "Cl*": "Cl to 2 Ir", "SiHCl2*": "Cl to 1 Ir (×2); Si to 1 Ir"}, "along_the_path": {"before": {"eV_against_the_top_on_the_structures_mesh": -0.12, "parting_Cl1–Si2_Å": 2.05, "bonded": "Cl to 1 Ir"}, "top": {"eV_against_the_top_on_the_structures_mesh": 0.0, "parting_Cl1–Si2_Å": 2.06, "bonded": "Cl to 1 Ir (×3)"}, "after": {"eV_against_the_top_on_the_structures_mesh": -1.26, "parting_Cl1–Si2_Å": 3.27, "bonded": "Cl to 2 Ir; Si to 3 Ir; Cl to 1 Ir (×2)"}}, "at_the_top": {"bonds_to_the_slab_Å": {"Cl1–Ir(l)": [2.79], "Cl4–Ir(l)": [2.49], "Cl5–Ir(l)": [2.63]}, "own_bonds_Å": {"Cl1–Si2": 2.06, "Si2–H3": 1.48, "Si2–Cl4": 2.11, "Si2–Cl5": 2.09}, "bader_charge_e": 0.08, "bader_charges_e": {"Cl1": -0.7, "Si2": 2.67, "H3": -0.61, "Cl4": -0.63, "Cl5": -0.66}, "work_function_eV": {"the_layer_alone": 5.57, "with_it": 4.89}, "wavenumbers_cm-1": "89i 43 57 62 99 113 136 141 184 377 490 538 773 803 2211", "structure_Å": "Cl1 0.00 0.00 4.53; Si2 -1.26 1.49 5.19; H3 -1.09 1.47 6.66; Cl4 -0.67 3.47 4.76; Cl5 -3.32 1.20 4.99; Ir(l) -0.98 1.06 2.14; Ir(l) -1.46 3.67 2.40; Ir(l) -3.50 1.98 2.49"}}, "notes": ["SiHCl3* is bound differently on the clean face (no bond to the slab), so the two faces' values are of unlike states.", "SiHCl3* is taken as it lands from the gas, with no full bond from its Si to the slab. A form with one may be much lower, and may be the one in which it lands on another face.", "The clean face's top is no saddle.", "In RPBE the reactant lies above the free molecule at this structure, so barriers and rates from that state mean little there."], "doubts": ["Some of these results are doubtful; see the notes after them."], "notes_on_the_results": {"doubts": ["SiHCl3* moves distant atoms of the slab or the layer by up to 0.41 Å, so its energy may include a change of the face itself.", "On PET-MAD 41 of 112 starts of SiHCl3* broke up, so it may split as it lands. Its state is only the lowest that stayed whole.", "In rev-vdW-DF2 2 of 6 starts of SiHCl2* didn't stay as they were. The lowest of those became SiCl2* + H*, 0.12 eV below the given state, which may be short-lived.", "The top moves distant atoms of the slab or the layer by up to 0.68 Å, so its energy may include a change of the face itself."]}, "run_times": ["a search for a fragment's layers with the learned potential PET-MAD (132 atoms): 4,849 s on 16 vCPUs (AMD EPYC).", "anneals by molecular dynamics, and relaxations with a learned potential, and not DFT (126 atoms): 136 s on one shared H100.", "relaxations with a learned potential, and not DFT (126 atoms): 2 s on one shared H100.", "rev-vdW-DF2 relaxation of a slab in our DFT code, 5 runs (126 atoms): 191 to 928 s each on 16 vCPUs (AMD EPYC, Intel Xeon).", "rev-vdW-DF2 single point on a slab in our DFT code, with a search for lower electronic states, 4 runs (126 to 131 atoms): 56 to 1,202 s each on 16 vCPUs (AMD EPYC, Intel Xeon).", "a search for a fragment's poses with the learned potential PET-MAD (131 atoms): 925 s on 16 vCPUs (AMD EPYC).", "a search for a step's saddles with the learned potential PET-MAD (131 atoms): 5,622 s on 16 vCPUs (Intel Xeon).", "rev-vdW-DF2 search for a saddle and its ends in our DFT code, with the learned potential PET-MAD choosing the steps (131 atoms): 2,478 s on 16 vCPUs (AMD EPYC).", "r²SCAN+rVV10 single point on a slab in our DFT code, with a search for lower electronic states, 2 runs (126 to 131 atoms): 240 to 254 s each on 16 vCPUs (AMD EPYC).", "optB88-vdW single point on a slab in our DFT code, with a search for lower electronic states, 2 runs (126 to 131 atoms): 52 to 80 s each on 16 vCPUs (AMD EPYC).", "RPBE single point on a slab in our DFT code, with a search for lower electronic states, 2 runs (126 to 131 atoms): 43 to 150 s each on 16 vCPUs (AMD EPYC, Intel Xeon).", "rev-vdW-DF2 force constants of an adsorbate by finite differences in our DFT code (131 atoms): 2,173 s on 16 vCPUs (Intel Xeon)."]}